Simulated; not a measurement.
{"formula": "CaMo5O8", "space_group": "P2_1/c", "property": "magnetic ground state among collinear orders", "method": {"name": "r²SCAN+U (U = 2.7 eV on Mo)", "program": "our DFT code", "known_error": "On oxides and halides with a U in our tests, it told rightly whether a magnet has a net moment or is an antiferromagnet in 158 of 184, missed measured ordered moments by 0.3 μB on average, and gave an order to 10 of 11 that really have none. Its competing phases and elements may have used any of our builds. Put on one zero, their energies agreed within 0.13 meV per atom in nine of ten, but about one magnetic run in fifty ended in another state."}, "notes": ["The moments are spins alone, and a site's is that within a sphere whose radius is about 0.4 of its atom's shortest bond. That holds only a third to three quarters of a 4d or 5d ion's spin.", "A label such as Mo1 counts that element's sites, in the structure's order.", "In r²SCAN+U, our DFT code puts Mo₂O₃, of which our lists have no measured sample, 0.2 eV per Mo below a mixture of Mo and MoO₂, with the metal at its fitted energy. VASP, whose U acts on other orbitals, puts it 0.1 eV above. So the energy of a reaction in which trivalent Mo changes its valence is unsure by a few tenths of an eV per Mo, which can bear on the energy above the hull.", "The gap in r²SCAN+U may be too narrow, but a U on Mo or W can also open a gap in a crystal that is really a metal."], "caution": "Some of these results are doubtful; see the notes after them.", "values": {"magnetic_order": "antiferromagnetic", "kind_of_order_is_decided_in_this_method": true, "net_moment_μB_per_formula_unit": 0.0, "site_moments_μB": {"Mo1": [1.32, -1.32], "Mo2": [0.87, -0.87], "Mo3": [1.41, -1.41], "Mo4": [1.45, -1.45], "Mo5": [1.28, -1.28], "O8": [0.03, -0.03]}, "list_of_orders": [{"order": "the ground state's order (spins opposed in all of the Mo1–Mo3 pairs at 2.83 Å, all of the Mo1–Mo4 pairs at 2.89 Å, all of the Mo2–Mo3 pairs at 2.91 Å, all of the Mo3–Mo5 pairs at 2.92 Å, none at 2.96 Å, all at 3.75 Å, all of the Mo2–Mo4 pairs at 3.76 Å and none at 4.18 Å)", "energy_meV_per_magnetic_atom": -341}, {"order": "spins opposed in all of the Mo1–Mo3 pairs at 2.83 Å, all of the Mo1–Mo4 pairs at 2.89 Å, all of the Mo2–Mo3 pairs at 2.91 Å, none of the Mo3–Mo5 pairs at 2.92 Å, all at 2.96 Å, all at 3.75 Å, none of the Mo2–Mo4 pairs at 3.76 Å and none at 4.18 Å", "energy_meV_per_magnetic_atom": -307}, {"order": "spins opposed in all of the Mo1–Mo3 pairs at 2.83 Å, all of the Mo1–Mo4 pairs at 2.89 Å, none of the Mo2–Mo3 pairs at 2.91 Å, all of the Mo3–Mo5 pairs at 2.92 Å, all at 2.96 Å, none at 3.75 Å, all of the Mo2–Mo4 pairs at 3.76 Å and none at 4.18 Å", "energy_meV_per_magnetic_atom": -276}, {"order": "spins opposed in none of the Mo1–Mo3 pairs at 2.83 Å, none of the Mo1–Mo4 pairs at 2.89 Å, all of the Mo2–Mo3 pairs at 2.91 Å, all of the Mo3–Mo5 pairs at 2.92 Å, all at 2.96 Å, none at 3.75 Å, none of the Mo2–Mo4 pairs at 3.76 Å and all at 4.18 Å", "energy_meV_per_magnetic_atom": -207}, {"order": "parallel spins on Mo1, Mo2 and Mo4 with Mo3 and Mo5 opposed (0.4 to 1.5 μB on Mo)", "energy_meV_per_magnetic_atom": 0}]}, "structure": {"cell": {"a": 7.969, "b": 9.184, "c": 10.298, "beta": 110.03}, "sites": [["Ca", "4e", 0.2265, 0.0234, 0.4899], ["Mo", "4e", 0.1206, 0.6372, 0.4868], ["Mo", "4e", 0.0974, 0.119, 0.8049], ["Mo", "4e", 0.3021, 0.6409, 0.294], ["Mo", "4e", 0.3059, 0.1223, 0.1207], ["Mo", "4e", 0.5113, 0.6321, 0.5881], ["O", "4e", 0.0946, 0.5114, 0.157], ["O", "4e", 0.0925, 0.2598, 0.4788], ["O", "4e", 0.1221, 0.7133, 0.8374], ["O", "4e", 0.0852, 0.0019, 0.1433], ["O", "4e", 0.2745, 0.2398, 0.2867], ["O", "4e", 0.3182, 0.7391, 0.1166], ["O", "4e", 0.4764, -0.0005, 0.7465], ["O", "4e", 0.4765, 0.2363, 0.5743]], "relaxed_in": "r²SCAN+U (U = 2.7 eV on Mo)", "starting_structure": "a calculated one from the Open Quantum Materials Database"}, "ground_state": {"method": "r²SCAN+U", "program": "our DFT code", "energy_above_hull_meV_per_atom": 228}, "notes_on_the_results": {"notes": ["By their coarse meshes of k-points, the list's energies can be several meV off.", "Another structure of this formula, one from the Materials Project in space group P2_1/c too but with its atoms arranged differently, lies 5 meV per atom below the crystal.", "The lowest calculated mixture of competing phases rests on the fitted energy of Mo, with which that metal's compounds are usually off by 0.1 eV for each of its atoms, and seldom by over 0.3. Alloys and other metal-rich compounds of Mo are left out in r²SCAN+U, and one of them might lower the mixture.", "Spins are opposed in all of the Mo1–Mo3 pairs at 2.83 Å and in all of the Mo1–Mo4 pairs at 2.89 Å. The pairs that O bridges at over 140° are Mo–O–Mo at 4.18 Å (171°), all parallel.", "This is the lowest state found from 25 collinear starts. The list's distances and energies, per Mo, are from rougher runs with fewer k-points, on one structure close to the final one. With the two compared states relaxed and with the full k-points, this state lies 183 meV per Mo below the state without moments. The list leaves out further states, from −256 up. In the list, the state at 0 is a metal.", "The electrons with a U may settle in several states, and this is the lowest that a search found in this cell.", "A U works against bonds between atoms of Mo or W, and favours moments in their place. In our tests the U stretched the Mo–Mo pairs of four halides 0.6 to 0.7 Å beyond their measured lengths, which r²SCAN alone missed by 0.2 to 0.3. It stretched two other crystals' by 0.2, and left several as they were. In this crystal, atoms of Mo or W have moments, and their polyhedra share edges or faces. Not all such neighbours really bond. But if these do, their moments, their couplings and the gap may be false, and a form with shorter bonds may be more stable. An oxide may also seem much more stable than it is: of 36 with such moments, the U lowered the energy above the hull in 28, and by over 100 meV per atom in 11."]}}